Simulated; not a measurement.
{"series": "Lone atoms going under Ir(111)", "what_changes": "the guest", "about": "These values are gathered from the members' own records, and the series may have further members that aren't given here. A pair of members is compared in the methods that have both. The methods disagree on it if two put it in opposite orders, each by more than any stated margin, and it's otherwise too close to tell if one is within that margin. Signs are counted likewise. A percentage is null where the mean size is within the margin. Agreement between methods doesn't show that they're right.", "quantities": [{"quantity": "the shallow state's energy over that on the face, in eV", "methods_and_checks": ["Plane-wave PAW DFT in VASP 6.6.1, with its usual datasets at 450 eV. rev-vdW-DF2 made the structures, from the proposals of the learned potential PET-MAD. RPBE, BEEF-vdW and r²SCAN+rVV10 are single points on those, with all lengths scaled to each one's own lattice. The face is an ideal one, in a small cell with no other defect, and energies are electronic unless they say otherwise. The shallow zone is the first 2 to 3 Å under the face, and the deep one the next as many. The values are for one atom going under, while any others stay on the face. Our check against measurements, mostly quoted ones, had only lone atoms in pure metals, with no halogen and only two on a lattice site. It added the interstitials' zero-point energies. For the deepest H's energy against the enthalpy of solution in the bulk, in 14 cases (H), rev-vdW-DF2 was off by a mean 0.11 eV (24% of their mean size), and by 21% in the changes between them, which met our mark. The first figure is 42% in RPBE, 52% in BEEF-vdW and 23% in r²SCAN+rVV10. For the face's state against the deepest, beside the enthalpy of segregation, in 15 cases (C, S, Si and H), rev-vdW-DF2 was off by a mean 0.29 eV (23% of their mean size), and by 56% in the changes between them, which missed our mark. The first figure is 25% in RPBE, 25% in BEEF-vdW and 30% in r²SCAN+rVV10. Those on a lattice site were off by 0.70 eV (50%) and 0.75 eV (79%), against measurements that we had marked beforehand as weak. For the barriers against measured ones, most of which are of diffusion in the bulk and were set beside the inner hop's, in 15 cases (C, H, N and O), rev-vdW-DF2 was off by a mean 0.24 eV (18% of their mean size), and by 34% in the changes between them, which missed our mark. The first figure is 17% in RPBE, 19% in BEEF-vdW and 19% in r²SCAN+rVV10."], "members": [{"member": "H", "rev-vdW-DF2": 1.65, "RPBE": 1.58, "BEEF-vdW": 1.59, "r²SCAN+rVV10": 1.71}, {"member": "C", "rev-vdW-DF2": 1.36, "RPBE": 1.41, "BEEF-vdW": 1.32, "r²SCAN+rVV10": 1.54}, {"member": "N", "rev-vdW-DF2": 1.94, "RPBE": 2.0, "BEEF-vdW": 1.92, "r²SCAN+rVV10": 1.99}, {"member": "O", "note": "The top before the deep state is 0.03 eV lower with spin in rev-vdW-DF2, with a moment of 0.9 μB. Every method's energy includes that gain, and the structure wasn't relaxed with it.", "rev-vdW-DF2": 2.96, "RPBE": 2.99, "BEEF-vdW": 2.89, "r²SCAN+rVV10": 2.96}, {"member": "S", "note": "The shallow state isn't the lowest that was found. A structure with one of the film's atoms moved by over 1.5 Å lies 0.29 eV lower, in rev-vdW-DF2 on the structures' mesh, and such structures weren't sought for themselves. The deep state has one of the film's atoms 1.4 Å off its site, so its energy includes that rearrangement.", "rev-vdW-DF2": 4.28, "RPBE": 4.1, "BEEF-vdW": 4.04, "r²SCAN+rVV10": 4.35}], "agreement": {"margin": 0.05, "all methods": {"on_each_member's_sign": {"agree": 5, "disagree": 0}, "on_each_pair's_order": {"agree": 10, "disagree": 0}}, "RPBE against rev-vdW-DF2": {"on_each_member's_sign": {"agree": 5, "disagree": 0}, "on_each_pair's_order": {"agree": 10, "disagree": 0}, "mean_difference": -0.022, "mean_absolute_difference_as_percent_of_the_mean_size": 3.2, "mean_absolute_difference_in_changes_between_members_as_percent_of_their_mean_size": 8.4}, "BEEF-vdW against rev-vdW-DF2": {"on_each_member's_sign": {"agree": 5, "disagree": 0}, "on_each_pair's_order": {"agree": 10, "disagree": 0}, "mean_difference": -0.086, "mean_absolute_difference_as_percent_of_the_mean_size": 3.5, "mean_absolute_difference_in_changes_between_members_as_percent_of_their_mean_size": 6.6}, "r²SCAN+rVV10 against rev-vdW-DF2": {"on_each_member's_sign": {"agree": 5, "disagree": 0}, "on_each_pair's_order": {"agree": 10, "disagree": 0}, "mean_difference": 0.072, "mean_absolute_difference_as_percent_of_the_mean_size": 3.0, "mean_absolute_difference_in_changes_between_members_as_percent_of_their_mean_size": 5.3}}}, {"quantity": "the deep state's energy over that on the face, in eV", "methods_and_checks": ["Plane-wave PAW DFT in VASP 6.6.1, with its usual datasets at 450 eV. rev-vdW-DF2 made the structures, from the proposals of the learned potential PET-MAD. RPBE, BEEF-vdW and r²SCAN+rVV10 are single points on those, with all lengths scaled to each one's own lattice. The face is an ideal one, in a small cell with no other defect, and energies are electronic unless they say otherwise. The shallow zone is the first 2 to 3 Å under the face, and the deep one the next as many. The values are for one atom going under, while any others stay on the face. Our check against measurements, mostly quoted ones, had only lone atoms in pure metals, with no halogen and only two on a lattice site. It added the interstitials' zero-point energies. For the deepest H's energy against the enthalpy of solution in the bulk, in 14 cases (H), rev-vdW-DF2 was off by a mean 0.11 eV (24% of their mean size), and by 21% in the changes between them, which met our mark. The first figure is 42% in RPBE, 52% in BEEF-vdW and 23% in r²SCAN+rVV10. For the face's state against the deepest, beside the enthalpy of segregation, in 15 cases (C, S, Si and H), rev-vdW-DF2 was off by a mean 0.29 eV (23% of their mean size), and by 56% in the changes between them, which missed our mark. The first figure is 25% in RPBE, 25% in BEEF-vdW and 30% in r²SCAN+rVV10. Those on a lattice site were off by 0.70 eV (50%) and 0.75 eV (79%), against measurements that we had marked beforehand as weak. For the barriers against measured ones, most of which are of diffusion in the bulk and were set beside the inner hop's, in 15 cases (C, H, N and O), rev-vdW-DF2 was off by a mean 0.24 eV (18% of their mean size), and by 34% in the changes between them, which missed our mark. The first figure is 17% in RPBE, 19% in BEEF-vdW and 19% in r²SCAN+rVV10."], "members": [{"member": "H", "rev-vdW-DF2": 1.53, "RPBE": 1.47, "BEEF-vdW": 1.49, "r²SCAN+rVV10": 1.61}, {"member": "C", "rev-vdW-DF2": 2.01, "RPBE": 2.04, "BEEF-vdW": 1.93, "r²SCAN+rVV10": 2.25}, {"member": "N", "rev-vdW-DF2": 3.04, "RPBE": 3.1, "BEEF-vdW": 3.02, "r²SCAN+rVV10": 3.13}, {"member": "O", "note": "The top before the deep state is 0.03 eV lower with spin in rev-vdW-DF2, with a moment of 0.9 μB. Every method's energy includes that gain, and the structure wasn't relaxed with it.", "rev-vdW-DF2": 4.05, "RPBE": 4.1, "BEEF-vdW": 4.0, "r²SCAN+rVV10": 4.09}, {"member": "F", "rev-vdW-DF2": 6.41, "RPBE": 6.51, "BEEF-vdW": 6.35, "r²SCAN+rVV10": 6.46}, {"member": "Si", "note": "The deep state isn't the lowest that was found. A structure with one of the film's atoms moved by over 1.5 Å lies 1.01 eV lower, in rev-vdW-DF2 on the structures' mesh, and such structures weren't sought for themselves.", "rev-vdW-DF2": 4.76, "RPBE": 4.32, "BEEF-vdW": 4.22, "r²SCAN+rVV10": 4.85}, {"member": "P", "note": "The deep state has one of the film's atoms 1.5 Å off its site, so its energy includes that rearrangement. The top before the deep state has a minimum on its inner side that lies 0.08 eV under that side's state, so the barrier from there is that much higher.", "rev-vdW-DF2": 4.93, "RPBE": 4.63, "BEEF-vdW": 4.52, "r²SCAN+rVV10": 5.09}, {"member": "S", "note": "The shallow state isn't the lowest that was found. A structure with one of the film's atoms moved by over 1.5 Å lies 0.29 eV lower, in rev-vdW-DF2 on the structures' mesh, and such structures weren't sought for themselves. The deep state has one of the film's atoms 1.4 Å off its site, so its energy includes that rearrangement.", "rev-vdW-DF2": 6.66, "RPBE": 6.45, "BEEF-vdW": 6.34, "r²SCAN+rVV10": 6.96}, {"member": "Cl", "note": "The deep state has a whole plane of the film shifted sideways by 0.3 Å, so its energy may depend on the slab's size. The deep state isn't the lowest that was found. A structure with one of the film's atoms moved by over 1.5 Å lies 1.56 eV lower, in rev-vdW-DF2 on the structures' mesh, and such structures weren't sought for themselves.", "rev-vdW-DF2": 9.08, "RPBE": 8.76, "BEEF-vdW": 8.78, "r²SCAN+rVV10": 9.37}], "agreement": {"margin": 0.05, "all methods": {"on_each_member's_sign": {"agree": 9, "disagree": 0}, "on_each_pair's_order": {"agree": 35, "disagree": 1}}, "RPBE against rev-vdW-DF2": {"on_each_member's_sign": {"agree": 9, "disagree": 0}, "on_each_pair's_order": {"agree": 35, "disagree": 1}, "mean_difference": -0.121, "mean_absolute_difference_as_percent_of_the_mean_size": 3.7, "mean_absolute_difference_in_changes_between_members_as_percent_of_their_mean_size": 8.2}, "BEEF-vdW against rev-vdW-DF2": {"on_each_member's_sign": {"agree": 9, "disagree": 0}, "on_each_pair's_order": {"agree": 35, "disagree": 0, "too_close_to_tell": 1}, "mean_difference": -0.202, "mean_absolute_difference_as_percent_of_the_mean_size": 4.3, "mean_absolute_difference_in_changes_between_members_as_percent_of_their_mean_size": 7.7}, "r²SCAN+rVV10 against rev-vdW-DF2": {"on_each_member's_sign": {"agree": 9, "disagree": 0}, "on_each_pair's_order": {"agree": 36, "disagree": 0}, "mean_difference": 0.149, "mean_absolute_difference_as_percent_of_the_mean_size": 3.2, "mean_absolute_difference_in_changes_between_members_as_percent_of_their_mean_size": 4.2}}}, {"quantity": "the barrier from the face to the shallow state, in eV", "methods_and_checks": ["Plane-wave PAW DFT in VASP 6.6.1, with its usual datasets at 450 eV. rev-vdW-DF2 made the structures, from the proposals of the learned potential PET-MAD. RPBE, BEEF-vdW and r²SCAN+rVV10 are single points on those, with all lengths scaled to each one's own lattice. The face is an ideal one, in a small cell with no other defect, and energies are electronic unless they say otherwise. The shallow zone is the first 2 to 3 Å under the face, and the deep one the next as many. The values are for one atom going under, while any others stay on the face. Our check against measurements, mostly quoted ones, had only lone atoms in pure metals, with no halogen and only two on a lattice site. It added the interstitials' zero-point energies. For the deepest H's energy against the enthalpy of solution in the bulk, in 14 cases (H), rev-vdW-DF2 was off by a mean 0.11 eV (24% of their mean size), and by 21% in the changes between them, which met our mark. The first figure is 42% in RPBE, 52% in BEEF-vdW and 23% in r²SCAN+rVV10. For the face's state against the deepest, beside the enthalpy of segregation, in 15 cases (C, S, Si and H), rev-vdW-DF2 was off by a mean 0.29 eV (23% of their mean size), and by 56% in the changes between them, which missed our mark. The first figure is 25% in RPBE, 25% in BEEF-vdW and 30% in r²SCAN+rVV10. Those on a lattice site were off by 0.70 eV (50%) and 0.75 eV (79%), against measurements that we had marked beforehand as weak. For the barriers against measured ones, most of which are of diffusion in the bulk and were set beside the inner hop's, in 15 cases (C, H, N and O), rev-vdW-DF2 was off by a mean 0.24 eV (18% of their mean size), and by 34% in the changes between them, which missed our mark. The first figure is 17% in RPBE, 19% in BEEF-vdW and 19% in r²SCAN+rVV10."], "members": [{"member": "H", "rev-vdW-DF2": 1.69, "RPBE": 1.63, "BEEF-vdW": 1.63, "r²SCAN+rVV10": 1.77}, {"member": "C", "rev-vdW-DF2": 1.77, "RPBE": 1.73, "BEEF-vdW": 1.66, "r²SCAN+rVV10": 1.85}, {"member": "N", "rev-vdW-DF2": 2.06, "RPBE": 2.07, "BEEF-vdW": 2.03, "r²SCAN+rVV10": 2.11}, {"member": "O", "note": "The top before the deep state is 0.03 eV lower with spin in rev-vdW-DF2, with a moment of 0.9 μB. Every method's energy includes that gain, and the structure wasn't relaxed with it.", "rev-vdW-DF2": 3.04, "RPBE": 3.0, "BEEF-vdW": 2.93, "r²SCAN+rVV10": 3.06}, {"member": "S", "note": "The shallow state isn't the lowest that was found. A structure with one of the film's atoms moved by over 1.5 Å lies 0.29 eV lower, in rev-vdW-DF2 on the structures' mesh, and such structures weren't sought for themselves. The deep state has one of the film's atoms 1.4 Å off its site, so its energy includes that rearrangement.", "rev-vdW-DF2": 4.32, "RPBE": 4.12, "BEEF-vdW": 4.07, "r²SCAN+rVV10": 4.39}], "agreement": {"margin": 0.05, "all methods": {"on_each_member's_sign": {"agree": 5, "disagree": 0}, "on_each_pair's_order": {"agree": 9, "disagree": 0, "too_close_to_tell": 1}}, "RPBE against rev-vdW-DF2": {"on_each_member's_sign": {"agree": 5, "disagree": 0}, "on_each_pair's_order": {"agree": 10, "disagree": 0}, "mean_difference": -0.066, "mean_absolute_difference_as_percent_of_the_mean_size": 2.7, "mean_absolute_difference_in_changes_between_members_as_percent_of_their_mean_size": 6.7}, "BEEF-vdW against rev-vdW-DF2": {"on_each_member's_sign": {"agree": 5, "disagree": 0}, "on_each_pair's_order": {"agree": 9, "disagree": 0, "too_close_to_tell": 1}, "mean_difference": -0.112, "mean_absolute_difference_as_percent_of_the_mean_size": 4.3, "mean_absolute_difference_in_changes_between_members_as_percent_of_their_mean_size": 7.5}, "r²SCAN+rVV10 against rev-vdW-DF2": {"on_each_member's_sign": {"agree": 5, "disagree": 0}, "on_each_pair's_order": {"agree": 10, "disagree": 0}, "mean_difference": 0.06, "mean_absolute_difference_as_percent_of_the_mean_size": 2.3, "mean_absolute_difference_in_changes_between_members_as_percent_of_their_mean_size": 2.3}}}, {"quantity": "the barrier from the shallow state to the deep state, in eV", "methods_and_checks": ["Plane-wave PAW DFT in VASP 6.6.1, with its usual datasets at 450 eV. rev-vdW-DF2 made the structures, from the proposals of the learned potential PET-MAD. RPBE, BEEF-vdW and r²SCAN+rVV10 are single points on those, with all lengths scaled to each one's own lattice. The face is an ideal one, in a small cell with no other defect, and energies are electronic unless they say otherwise. The shallow zone is the first 2 to 3 Å under the face, and the deep one the next as many. The values are for one atom going under, while any others stay on the face. Our check against measurements, mostly quoted ones, had only lone atoms in pure metals, with no halogen and only two on a lattice site. It added the interstitials' zero-point energies. For the deepest H's energy against the enthalpy of solution in the bulk, in 14 cases (H), rev-vdW-DF2 was off by a mean 0.11 eV (24% of their mean size), and by 21% in the changes between them, which met our mark. The first figure is 42% in RPBE, 52% in BEEF-vdW and 23% in r²SCAN+rVV10. For the face's state against the deepest, beside the enthalpy of segregation, in 15 cases (C, S, Si and H), rev-vdW-DF2 was off by a mean 0.29 eV (23% of their mean size), and by 56% in the changes between them, which missed our mark. The first figure is 25% in RPBE, 25% in BEEF-vdW and 30% in r²SCAN+rVV10. Those on a lattice site were off by 0.70 eV (50%) and 0.75 eV (79%), against measurements that we had marked beforehand as weak. For the barriers against measured ones, most of which are of diffusion in the bulk and were set beside the inner hop's, in 15 cases (C, H, N and O), rev-vdW-DF2 was off by a mean 0.24 eV (18% of their mean size), and by 34% in the changes between them, which missed our mark. The first figure is 17% in RPBE, 19% in BEEF-vdW and 19% in r²SCAN+rVV10."], "members": [{"member": "H", "rev-vdW-DF2": 0.34, "RPBE": 0.33, "BEEF-vdW": 0.33, "r²SCAN+rVV10": 0.37}, {"member": "C", "rev-vdW-DF2": 2.98, "RPBE": 2.83, "BEEF-vdW": 2.82, "r²SCAN+rVV10": 3.08}], "agreement": {"margin": 0.05, "all methods": {"on_each_member's_sign": {"agree": 2, "disagree": 0}, "on_each_pair's_order": {"agree": 1, "disagree": 0}}, "RPBE against rev-vdW-DF2": {"on_each_member's_sign": {"agree": 2, "disagree": 0}, "on_each_pair's_order": {"agree": 1, "disagree": 0}, "mean_difference": -0.08, "mean_absolute_difference_as_percent_of_the_mean_size": 4.8, "mean_absolute_difference_in_changes_between_members_as_percent_of_their_mean_size": 5.3}, "BEEF-vdW against rev-vdW-DF2": {"on_each_member's_sign": {"agree": 2, "disagree": 0}, "on_each_pair's_order": {"agree": 1, "disagree": 0}, "mean_difference": -0.085, "mean_absolute_difference_as_percent_of_the_mean_size": 5.1, "mean_absolute_difference_in_changes_between_members_as_percent_of_their_mean_size": 5.7}, "r²SCAN+rVV10 against rev-vdW-DF2": {"on_each_member's_sign": {"agree": 2, "disagree": 0}, "on_each_pair's_order": {"agree": 1, "disagree": 0}, "mean_difference": 0.065, "mean_absolute_difference_as_percent_of_the_mean_size": 3.9, "mean_absolute_difference_in_changes_between_members_as_percent_of_their_mean_size": 2.7}}}, {"quantity": "the barrier from the face to the deep state, in eV", "methods_and_checks": ["Plane-wave PAW DFT in VASP 6.6.1, with its usual datasets at 450 eV. rev-vdW-DF2 made the structures, from the proposals of the learned potential PET-MAD. RPBE, BEEF-vdW and r²SCAN+rVV10 are single points on those, with all lengths scaled to each one's own lattice. The face is an ideal one, in a small cell with no other defect, and energies are electronic unless they say otherwise. The shallow zone is the first 2 to 3 Å under the face, and the deep one the next as many. The values are for one atom going under, while any others stay on the face. Our check against measurements, mostly quoted ones, had only lone atoms in pure metals, with no halogen and only two on a lattice site. It added the interstitials' zero-point energies. For the deepest H's energy against the enthalpy of solution in the bulk, in 14 cases (H), rev-vdW-DF2 was off by a mean 0.11 eV (24% of their mean size), and by 21% in the changes between them, which met our mark. The first figure is 42% in RPBE, 52% in BEEF-vdW and 23% in r²SCAN+rVV10. For the face's state against the deepest, beside the enthalpy of segregation, in 15 cases (C, S, Si and H), rev-vdW-DF2 was off by a mean 0.29 eV (23% of their mean size), and by 56% in the changes between them, which missed our mark. The first figure is 25% in RPBE, 25% in BEEF-vdW and 30% in r²SCAN+rVV10. Those on a lattice site were off by 0.70 eV (50%) and 0.75 eV (79%), against measurements that we had marked beforehand as weak. For the barriers against measured ones, most of which are of diffusion in the bulk and were set beside the inner hop's, in 15 cases (C, H, N and O), rev-vdW-DF2 was off by a mean 0.24 eV (18% of their mean size), and by 34% in the changes between them, which missed our mark. The first figure is 17% in RPBE, 19% in BEEF-vdW and 19% in r²SCAN+rVV10."], "members": [{"member": "F", "rev-vdW-DF2": 6.9, "RPBE": 6.51, "BEEF-vdW": 6.36, "r²SCAN+rVV10": 6.84}, {"member": "Si", "note": "The deep state isn't the lowest that was found. A structure with one of the film's atoms moved by over 1.5 Å lies 1.01 eV lower, in rev-vdW-DF2 on the structures' mesh, and such structures weren't sought for themselves.", "rev-vdW-DF2": 4.81, "RPBE": 4.35, "BEEF-vdW": 4.26, "r²SCAN+rVV10": 4.89}, {"member": "P", "note": "The deep state has one of the film's atoms 1.5 Å off its site, so its energy includes that rearrangement. The top before the deep state has a minimum on its inner side that lies 0.08 eV under that side's state, so the barrier from there is that much higher.", "rev-vdW-DF2": 5.62, "RPBE": 4.88, "BEEF-vdW": 5.06, "r²SCAN+rVV10": 5.57}], "agreement": {"margin": 0.05, "all methods": {"on_each_member's_sign": {"agree": 3, "disagree": 0}, "on_each_pair's_order": {"agree": 3, "disagree": 0}}, "RPBE against rev-vdW-DF2": {"on_each_member's_sign": {"agree": 3, "disagree": 0}, "on_each_pair's_order": {"agree": 3, "disagree": 0}, "mean_difference": -0.53, "mean_absolute_difference_as_percent_of_the_mean_size": 9.2, "mean_absolute_difference_in_changes_between_members_as_percent_of_their_mean_size": 16.7}, "BEEF-vdW against rev-vdW-DF2": {"on_each_member's_sign": {"agree": 3, "disagree": 0}, "on_each_pair's_order": {"agree": 3, "disagree": 0}, "mean_difference": -0.55, "mean_absolute_difference_as_percent_of_the_mean_size": 9.5, "mean_absolute_difference_in_changes_between_members_as_percent_of_their_mean_size": 1.0}, "r²SCAN+rVV10 against rev-vdW-DF2": {"on_each_member's_sign": {"agree": 3, "disagree": 0}, "on_each_pair's_order": {"agree": 3, "disagree": 0}, "mean_difference": -0.01, "mean_absolute_difference_as_percent_of_the_mean_size": 1.1, "mean_absolute_difference_in_changes_between_members_as_percent_of_their_mean_size": 6.7}}}]}